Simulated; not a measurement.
{"material": "CoSi₂ on N-terminated diamond(001)", "family": "contacts to diamond", "design": {"semiconductor": "diamond", "face": "(001)", "contact": "CoSi2", "termination": "N"}, "name": "CoSi₂ on N-terminated diamond(001)", "semiconductor": "diamond", "semiconductor_face": "(001)", "contact": "CoSi2", "contact_structure": "fluorite type", "contact_space_group": "Fm-3m", "spin": "none, so any magnetic order is left out", "terminating_element": "N", "segregated_element": null, "method": "Periodic cells of alternating semiconductor and contact, each with two interfaces and its own orientation of the contact, which takes the strain. The learned potential PET-MAD chose each cell's endings and arrangement. Our DFT code then relaxed all but the semiconductor's middle in r²SCAN (PAW, 480 eV). A barrier joins r²SCAN's Fermi level to the bulk's HSE06 band edges through the electrostatic potential in that middle, with spin–orbit coupling in the valence edge. It and the interface energy are means of the cell's two interfaces. The interface energy is against the bulk semiconductor and the strained contact, whose strain energy is the learned potential's, at the chemical potentials given, which are in the middle of any range that is left free, and against the pure element for any added atoms. That with no reservoir has each cell at the potentials that favour it least, of those that the two crystals allow. A relaxation has settled once its forces are under 0.12 eV/Å and the next step promises under 0.03 eV, or once they are under 0.35 eV/Å and two steps have gained under 0.03 eV.", "check_against_measurements": {"summary": "This method failed its comparison with measurements on such contacts. Against published hole barriers of 38 contacts on bare or terminated diamond, it was 0.62 eV off (root mean square), and 0.31 eV too high on average. The difference between two contacts or terminations was 0.66 eV off, which ties with the 0.67 eV of predicting none. Compounds and interface energies are unchecked. That comparison came before terminated faces were made to keep their order, and a rerun of most of those cases was no better. The calculated gap is 5.30 eV, against a measured 5.47 (as quoted by Baumann and Nemanich, Journal of Applied Physics 83, 2072, 1998). So these values are this method's, and aren't known to be a real contact's.", "properties": {}}, "notes": ["every interface is clean and at 0 K; the search lets the outer 3 to 4 Å of each crystal mix, which for a reactive metal can take up most or all of the contact, as that may be only 11 Å thick", "the search is short and can miss the lowest arrangement, and the barriers have no image lowering or band bending", "the k-mesh is shifted to leave out the zone's centre, so states at a band's very edge aren't sampled; a negative barrier means that the Fermi level lies in the band, and its size is rough", "VASP supplied the band edges' small steps from the k-mesh to the true extrema, and the spin–orbit shift", "each face has one terminating atom for each of its outer atoms, and the search favoured arrangements that keep that layer on it under the contact"], "electron_barrier_eV": 3.14, "hole_barrier_eV": 2.16, "hse06_band_gap_eV": 5.3, "interface_energy_J_per_m2": 3.12, "interface_energy_with_no_reservoir_J_per_m2": 3.33, "values_are": "means over the cells", "cells_without_a_result": 0, "barrier_standard_error_eV": 0.1, "barrier_standard_error_is": "from the 0.17 eV by which such a contact's cells usually scatter", "chemical_potentials_against_the_elements_eV": {"C": 0.0, "Co": -0.62, "Si": -0.31}, "cells": [{"contact_face": "(100)", "contact_strains_percent": [-5.3, -5.3], "area_angstrom2": 25.4, "formula": "C80Co8N8Si20", "electron_barrier_eV": 3.26, "hole_barrier_eV": 2.03, "interface_energy_J_per_m2": 2.54, "k_mesh": [6, 6, 1], "largest_force_eV_per_angstrom": 0.341, "relaxation_settled": true, "thickest_mixed_layer_angstrom": 0.0, "contact_atoms": 28, "contact_atoms_over_3.6_angstrom_from_the_semiconductors": 20, "structure_from_the_learned_potential": {"lattice_angstrom": [[5.035, 0.0, 0.0], [0.0, 5.035, 0.0], [-0.002, 1.23, 33.136]], "species": ["Si", "Si", "Si", "Si", "Co", "Co", "Si", "Si", "Si", "Si", "N", "N", "N", "N", "C", "C", "C", "C", "C", "C", "C", "C", "C", "C", "C", "C", "C", "C", "C", "C", "C", "C", "C", "C", "C", "C", "C", "C", "C", "C", "C", "C", "C", "C", "C", "C", "C", "C", "C", "C", "C", "C", "C", "C", "C", "C", "C", "C", "C", "C", "C", "C", "C", "C", "C", "C", "C", "C", "C", "C", "C", "C", "C", "C", "C", "C", "C", "C", "C", "C", "C", "C", "C", "C", "C", "C", "C", "C", "C", "C", "C", "C", "C", "C", "N", "N", "N", "N", "Si", "Si", "Si", "Si", "Co", "Co", "Si", "Si", "Si", "Si", "Co", "Co", "Si", "Si", "Si", "Si", "Co", "Co"], "cartesian_positions_angstrom": [[1.273, 1.273, -13.299], [3.787, 3.786, -13.297], [1.268, 3.791, -13.298], [3.789, 1.269, -13.297], [5.045, 2.528, -11.793], [2.527, 0.01, -11.793], [1.075, 1.091, -10.558], [3.976, 3.963, -10.554], [1.464, 3.607, -10.556], [3.592, 1.449, -10.559], [1.248, 1.219, -8.827], [1.282, 3.74, -8.826], [3.799, 3.832, -8.823], [3.764, 1.31, -8.83], [3.778, 0.034, -8.013], [1.26, 5.018, -8.014], [1.27, 2.499, -8.018], [3.782, 2.549, -8.019], [5.037, 0.005, -7.113], [2.521, 0.007, -7.113], [5.044, 2.52, -7.117], [2.527, 2.528, -7.11], [5.029, 3.78, -6.233], [5.045, 1.263, -6.231], [2.524, 1.266, -6.229], [2.515, 3.789, -6.23], [1.257, 3.782, -5.337], [3.785, 1.258, -5.336], [1.262, 1.262, -5.335], [3.773, 3.778, -5.338], [1.258, 5.036, -4.448], [1.257, 2.524, -4.451], [3.776, -0.001, -4.443], [3.778, 2.522, -4.447], [2.518, 2.518, -3.561], [2.518, 0.0, -3.561], [0.0, 2.518, -3.561], [0.0, 0.0, -3.561], [2.518, 3.777, -2.67], [2.518, 1.259, -2.67], [0.0, 3.777, -2.67], [0.0, 1.259, -2.67], [3.777, 1.259, -1.78], [3.777, 3.777, -1.78], [1.259, 1.259, -1.78], [1.259, 3.777, -1.78], [3.777, 2.518, -0.89], [3.777, 5.036, -0.89], [1.259, 2.518, -0.89], [1.259, 5.036, -0.89], [0.0, 0.0, 0.0], [0.0, 2.518, 0.0], [2.518, 0.0, 0.0], [2.518, 2.518, 0.0], [0.0, 1.259, 0.89], [0.0, 3.777, 0.89], [2.518, 1.259, 0.89], [2.518, 3.777, 0.89], [1.259, 3.777, 1.78], [1.259, 1.259, 1.78], [3.777, 3.777, 1.78], [3.777, 1.259, 1.78], [1.259, 0.0, 2.67], [1.259, 2.518, 2.67], [3.777, 0.0, 2.67], [3.777, 2.518, 2.67], [2.518, 2.518, 3.561], [2.518, 0.0, 3.561], [5.036, 2.518, 3.561], [5.036, 0.0, 3.561], [2.519, 1.258, 4.45], [-0.001, 1.262, 4.448], [2.518, 3.776, 4.452], [5.032, 3.778, 4.451], [3.777, 1.25, 5.341], [3.776, 3.771, 5.339], [1.258, 1.259, 5.338], [1.257, 3.774, 5.337], [3.775, 5.026, 6.226], [1.263, 5.036, 6.226], [3.773, 2.511, 6.225], [1.257, 2.518, 6.225], [2.521, 5.03, 7.119], [5.036, 5.029, 7.116], [5.033, 2.511, 7.116], [2.512, 2.512, 7.117], [5.034, 3.77, 8.0], [2.514, 3.773, 8.002], [2.516, 1.255, 7.997], [5.036, 1.254, 7.996], [3.776, 3.799, 8.899], [1.256, 3.737, 8.901], [3.777, 1.285, 8.898], [1.258, 1.222, 8.9], [1.244, 4.976, 9.702], [3.759, 0.044, 9.707], [1.276, 2.46, 9.705], [3.795, 2.563, 9.712], [1.07, 4.844, 11.439], [3.585, 0.164, 11.441], [1.456, 2.325, 11.439], [3.97, 2.681, 11.445], [2.519, 3.763, 12.677], [0.004, 1.243, 12.677], [3.785, 5.019, 14.18], [1.264, 2.505, 14.18], [3.782, 2.503, 14.18], [1.266, 5.024, 14.181], [0.007, 3.762, 15.571], [2.524, 1.245, 15.571], [1.268, 5.02, 17.011], [3.786, 2.504, 17.01], [1.267, 2.503, 17.011], [3.785, 5.022, 17.01], [2.526, 3.761, 18.448], [0.008, 1.243, 18.449]]}, "structure_relaxed_in_r2scan": {"lattice_angstrom": [[5.035, 0.0, 0.0], [0.0, 5.035, 0.0], [0.002, 1.273, 33.274]], "species": ["Si", "Si", "Si", "Si", "Co", "Co", "Si", "Si", "Si", "Si", "N", "N", "N", "N", "C", "C", "C", "C", "C", "C", "C", "C", "C", "C", "C", "C", "C", "C", "C", "C", "C", "C", "C", "C", "C", "C", "C", "C", "C", "C", "C", "C", "C", "C", "C", "C", "C", "C", "C", "C", "C", "C", "C", "C", "C", "C", "C", "C", "C", "C", "C", "C", "C", "C", "C", "C", "C", "C", "C", "C", "C", "C", "C", "C", "C", "C", "C", "C", "C", "C", "C", "C", "C", "C", "C", "C", "C", "C", "C", "C", "C", "C", "C", "C", "N", "N", "N", "N", "Si", "Si", "Si", "Si", "Co", "Co", "Si", "Si", "Si", "Si", "Co", "Co", "Si", "Si", "Si", "Si", "Co", "Co"], "cartesian_positions_angstrom": [[1.254, 1.254, -13.366], [3.772, 3.772, -13.365], [1.255, 3.771, -13.365], [3.772, 1.254, -13.366], [5.031, 2.512, -11.867], [2.513, -0.004, -11.867], [1.26, 1.26, -10.607], [3.766, 3.766, -10.611], [1.25, 3.776, -10.61], [3.777, 1.249, -10.607], [1.246, 1.254, -8.834], [1.256, 3.77, -8.839], [3.772, 3.777, -8.84], [3.77, 1.262, -8.833], [3.779, -0.001, -8.034], [1.262, 5.029, -8.035], [1.244, 2.514, -8.034], [3.769, 2.522, -8.033], [5.039, 0.001, -7.123], [2.52, -0.003, -7.126], [5.024, 2.521, -7.127], [2.506, 2.512, -7.13], [5.033, 3.776, -6.238], [5.038, 1.263, -6.241], [2.518, 1.257, -6.238], [2.518, 3.769, -6.24], [1.257, 3.777, -5.343], [3.779, 1.255, -5.346], [1.26, 1.263, -5.341], [3.776, 3.771, -5.34], [1.259, 5.037, -4.452], [1.262, 2.52, -4.448], [3.777, -0.001, -4.457], [3.773, 2.51, -4.455], [2.518, 2.518, -3.561], [2.518, 0.0, -3.561], [0.0, 2.518, -3.561], [0.0, 0.0, -3.561], [2.518, 3.777, -2.67], [2.518, 1.259, -2.67], [0.0, 3.777, -2.67], [0.0, 1.259, -2.67], [3.777, 1.259, -1.78], [3.777, 3.777, -1.78], [1.259, 1.259, -1.78], [1.259, 3.777, -1.78], [3.777, 2.518, -0.89], [3.777, 5.036, -0.89], [1.259, 2.518, -0.89], [1.259, 5.036, -0.89], [0.0, 0.0, 0.0], [0.0, 2.518, 0.0], [2.518, 0.0, 0.0], [2.518, 2.518, 0.0], [0.0, 1.259, 0.89], [0.0, 3.777, 0.89], [2.518, 1.259, 0.89], [2.518, 3.777, 0.89], [1.259, 3.777, 1.78], [1.259, 1.259, 1.78], [3.777, 3.777, 1.78], [3.777, 1.259, 1.78], [1.259, 0.0, 2.67], [1.259, 2.518, 2.67], [3.777, 0.0, 2.67], [3.777, 2.518, 2.67], [2.518, 2.518, 3.561], [2.518, 0.0, 3.561], [5.036, 2.518, 3.561], [5.036, 0.0, 3.561], [2.518, 1.259, 4.453], [-0.003, 1.259, 4.453], [2.517, 3.778, 4.451], [5.033, 3.774, 4.45], [3.776, 1.26, 5.345], [3.776, 3.778, 5.346], [1.257, 1.263, 5.342], [1.257, 3.782, 5.344], [3.778, 5.037, 6.235], [1.26, 5.041, 6.231], [3.776, 2.517, 6.235], [1.259, 2.522, 6.233], [2.518, 5.037, 7.129], [5.038, 5.043, 7.128], [5.036, 2.519, 7.133], [2.519, 2.522, 7.135], [5.037, 3.783, 8.017], [2.518, 3.782, 8.023], [2.514, 1.258, 8.021], [5.036, 1.26, 8.025], [3.776, 3.786, 8.928], [1.261, 3.78, 8.932], [3.776, 1.26, 8.926], [1.256, 1.259, 8.93], [1.249, 5.039, 9.733], [3.768, 0.006, 9.728], [1.262, 2.518, 9.73], [3.779, 2.521, 9.718], [1.26, 5.051, 11.503], [3.778, 0.005, 11.498], [1.25, 2.532, 11.501], [3.765, 2.52, 11.493], [2.515, 3.786, 12.757], [-0.005, 1.27, 12.757], [3.773, 5.046, 14.254], [1.256, 2.527, 14.254], [3.773, 2.528, 14.255], [1.255, 5.045, 14.254], [-0.003, 3.786, 15.655], [2.515, 1.268, 15.655], [1.256, 5.044, 17.081], [3.774, 2.526, 17.081], [1.256, 2.527, 17.08], [3.774, 5.044, 17.081], [2.515, 3.785, 18.506], [-0.003, 1.268, 18.507]]}}, {"contact_face": "(110)", "contact_strains_percent": [0.5, -5.3], "area_angstrom2": 38.0, "formula": "C132Co14N12Si28", "electron_barrier_eV": 3.03, "hole_barrier_eV": 2.26, "interface_energy_J_per_m2": 3.37, "k_mesh": [6, 4, 1], "largest_force_eV_per_angstrom": 0.228, "relaxation_settled": true, "thickest_mixed_layer_angstrom": 0.0, "contact_atoms": 42, "contact_atoms_over_3.6_angstrom_from_the_semiconductors": 30, "structure_from_the_learned_potential": {"lattice_angstrom": [[5.035, 0.0, 0.0], [0.0, 7.553, 0.0], [-2.262, -2.519, 35.052]], "species": ["Si", "Si", "Si", "Si", "Co", "Co", "Co", "Si", "Si", "Co", "Si", "Si", "N", "N", "N", "N", "N", "N", "C", "C", "C", "C", "C", "C", "C", "C", "C", "C", "C", "C", "C", "C", "C", "C", "C", "C", "C", "C", "C", "C", "C", "C", "C", "C", "C", "C", "C", "C", "C", "C", "C", "C", "C", "C", "C", "C", "C", "C", "C", "C", "C", "C", "C", "C", "C", "C", "C", "C", "C", "C", "C", "C", "C", "C", "C", "C", "C", "C", "C", "C", "C", "C", "C", "C", "C", "C", "C", "C", "C", "C", "C", "C", "C", "C", "C", "C", "C", "C", "C", "C", "C", "C", "C", "C", "C", "C", "C", "C", "C", "C", "C", "C", "C", "C", "C", "C", "C", "C", "C", "C", "C", "C", "C", "C", "C", "C", "C", "C", "C", "C", "C", "C", "C", "C", "C", "C", "C", "C", "C", "C", "C", "C", "C", "C", "C", "C", "C", "C", "C", "C", "N", "N", "N", "N", "N", "N", "Si", "Si", "Co", "Si", "Si", "Co", "Co", "Co", "Si", "Si", "Si", "Si", "Co", "Co", "Si", "Si", "Si", "Si", "Co", "Co", "Si", "Si", "Si", "Si", "Co", "Co", "Si", "Si", "Si", "Si"], "cartesian_positions_angstrom": [[2.304, 3.53, -13.514], [4.989, 7.302, -13.354], [2.453, 7.423, -13.236], [4.798, 3.64, -13.27], [1.084, 1.694, -12.94], [1.245, 5.444, -12.943], [3.167, 3.771, -11.572], [2.671, 1.566, -11.394], [2.74, 5.951, -11.364], [4.495, 0.034, -11.258], [4.994, 5.127, -11.138], [4.942, 2.376, -11.125], [0.168, 3.769, -9.863], [5.007, 6.298, -9.768], [4.983, 1.253, -9.732], [2.616, 3.778, -9.716], [2.469, 1.254, -9.688], [2.486, 6.308, -9.69], [1.36, 3.771, -8.952], [1.257, 6.307, -8.902], [1.248, 1.249, -8.894], [3.769, 3.773, -8.893], [3.749, 6.293, -8.888], [3.738, 1.255, -8.879], [1.264, 5.032, -8.021], [1.266, 2.518, -8.015], [1.237, 0.0, -8.001], [3.788, 2.518, -8.003], [3.804, 5.03, -8.007], [3.766, 7.548, -7.997], [2.508, -0.001, -7.116], [2.524, 5.032, -7.128], [2.521, 2.517, -7.116], [5.044, 2.523, -7.126], [0.012, 5.028, -7.119], [5.028, 7.55, -7.111], [2.517, 3.779, -6.232], [2.519, 6.29, -6.232], [0.003, 6.288, -6.222], [0.003, 3.774, -6.224], [5.038, 1.263, -6.23], [2.519, 1.256, -6.223], [3.776, 3.777, -5.339], [3.777, 6.291, -5.34], [1.263, 6.29, -5.337], [1.263, 3.776, -5.335], [1.257, 1.261, -5.339], [3.782, 1.26, -5.336], [3.777, 2.52, -4.448], [3.776, 7.55, -4.45], [3.776, 5.035, -4.45], [1.26, 7.554, -4.45], [1.258, 2.515, -4.446], [1.258, 5.034, -4.445], [2.518, 0.0, -3.561], [2.518, 2.518, -3.561], [2.518, 5.036, -3.561], [0.0, 0.0, -3.561], [0.0, 2.518, -3.561], [0.0, 5.036, -3.561], [2.518, 1.259, -2.67], [2.518, 3.777, -2.67], [2.518, 6.294, -2.67], [0.0, 1.259, -2.67], [0.0, 3.777, -2.67], [5.036, 6.294, -2.67], [3.777, 6.294, -1.78], [3.777, 1.259, -1.78], [3.777, 3.777, -1.78], [1.259, 6.294, -1.78], [1.259, 1.259, -1.78], [1.259, 3.777, -1.78], [3.777, 7.553, -0.89], [3.777, 2.518, -0.89], [3.777, 5.036, -0.89], [1.259, 7.553, -0.89], [1.259, 2.518, -0.89], [1.259, 5.036, -0.89], [0.0, 5.036, 0.0], [0.0, 0.0, 0.0], [0.0, 2.518, 0.0], [2.518, 5.036, 0.0], [2.518, 0.0, 0.0], [2.518, 2.518, 0.0], [0.0, 6.294, 0.89], [0.0, 1.259, 0.89], [0.0, 3.777, 0.89], [2.518, 6.294, 0.89], [2.518, 1.259, 0.89], [2.518, 3.777, 0.89], [1.259, 3.777, 1.78], [1.259, 6.294, 1.78], [1.259, 1.259, 1.78], [3.777, 3.777, 1.78], [3.777, 6.294, 1.78], [3.777, 1.259, 1.78], [1.259, 5.036, 2.67], [1.259, 7.553, 2.67], [1.259, 2.518, 2.67], [3.777, 5.036, 2.67], [3.777, 7.553, 2.67], [3.777, 2.518, 2.67], [2.518, 2.518, 3.561], [2.518, 5.036, 3.561], [2.518, 0.0, 3.561], [5.036, 2.518, 3.561], [5.036, 5.036, 3.561], [5.036, 0.0, 3.561], [5.034, 3.778, 4.45], [2.52, 3.776, 4.449], [5.034, 1.258, 4.449], [5.037, 6.294, 4.45], [2.517, 6.294, 4.448], [2.517, 1.26, 4.45], [3.776, 3.775, 5.343], [1.258, 1.262, 5.34], [1.26, 3.776, 5.336], [1.26, 6.298, 5.34], [3.776, 6.3, 5.335], [3.775, 1.256, 5.335], [1.251, 7.554, 6.229], [1.256, 2.522, 6.229], [3.779, 7.554, 6.23], [3.774, 2.513, 6.23], [3.776, 5.042, 6.224], [1.254, 5.035, 6.222], [-0.004, -0.005, 7.122], [5.033, 2.522, 7.117], [2.516, 7.554, 7.11], [2.514, 2.513, 7.118], [2.516, 5.041, 7.114], [5.033, 5.038, 7.112], [5.023, 6.285, 8.014], [2.513, 3.78, 8.001], [5.042, 1.261, 8.005], [2.512, 6.298, 8.006], [2.526, 1.254, 8.006], [5.032, 3.786, 8.01], [1.238, 6.29, 8.887], [1.248, 3.78, 8.888], [1.27, 1.257, 8.888], [3.795, 1.258, 8.889], [3.765, 6.293, 8.904], [3.771, 3.781, 8.9], [1.304, 2.519, 9.762], [1.28, 5.036, 9.774], [1.292, 7.55, 9.771], [3.792, 2.508, 9.776], [3.782, 7.565, 9.784], [3.688, 5.035, 9.839], [2.572, 2.506, 10.574], [2.556, 7.563, 10.57], [2.431, 5.039, 10.596], [0.057, 2.515, 10.617], [0.031, 7.563, 10.646], [4.877, 5.03, 10.753], [0.099, 3.638, 12.009], [0.047, 6.397, 12.022], [0.547, 1.293, 12.133], [2.306, 7.218, 12.246], [2.371, 2.83, 12.278], [1.874, 5.038, 12.458], [3.796, 6.706, 13.83], [3.959, 2.958, 13.825], [0.244, 4.902, 14.155], [2.594, 1.134, 14.122], [0.06, 1.013, 14.234], [2.736, 4.79, 14.4], [1.394, 1.046, 15.976], [1.362, 4.816, 16.105], [2.658, 2.928, 16.084], [2.656, 6.715, 16.057], [0.101, 6.71, 16.033], [0.105, 2.936, 16.018], [3.902, 2.931, 17.972], [3.914, 6.708, 17.967], [0.133, 4.81, 18.012], [0.152, 1.054, 17.929], [2.65, 1.033, 17.926], [2.631, 4.83, 18.008], [1.386, 4.82, 19.962], [1.418, 1.036, 19.834], [2.678, 6.711, 19.922], [2.68, 2.93, 19.903], [0.129, 2.937, 19.878], [0.126, 6.702, 19.853]]}, "structure_relaxed_in_r2scan": {"lattice_angstrom": [[5.035, 0.0, 0.0], [0.0, 7.553, 0.0], [-2.346, -2.588, 35.178]], "species": ["Si", "Si", "Si", "Si", "Co", "Co", "Co", "Si", "Si", "Co", "Si", "Si", "N", "N", "N", "N", "N", "N", "C", "C", "C", "C", "C", "C", "C", "C", "C", "C", "C", "C", "C", "C", "C", "C", "C", "C", "C", "C", "C", "C", "C", "C", "C", "C", "C", "C", "C", "C", "C", "C", "C", "C", "C", "C", "C", "C", "C", "C", "C", "C", "C", "C", "C", "C", "C", "C", "C", "C", "C", "C", "C", "C", "C", "C", "C", "C", "C", "C", "C", "C", "C", "C", "C", "C", "C", "C", "C", "C", "C", "C", "C", "C", "C", "C", "C", "C", "C", "C", "C", "C", "C", "C", "C", "C", "C", "C", "C", "C", "C", "C", "C", "C", "C", "C", "C", "C", "C", "C", "C", "C", "C", "C", "C", "C", "C", "C", "C", "C", "C", "C", "C", "C", "C", "C", "C", "C", "C", "C", "C", "C", "C", "C", "C", "C", "C", "C", "C", "C", "C", "C", "N", "N", "N", "N", "N", "N", "Si", "Si", "Co", "Si", "Si", "Co", "Co", "Co", "Si", "Si", "Si", "Si", "Co", "Co", "Si", "Si", "Si", "Si", "Co", "Co", "Si", "Si", "Si", "Si", "Co", "Co", "Si", "Si", "Si", "Si"], "cartesian_positions_angstrom": [[2.373, 3.787, -13.581], [5.051, 7.562, -13.416], [2.559, 7.555, -13.244], [4.829, 3.777, -13.293], [1.223, 1.928, -12.966], [1.211, 5.644, -12.964], [3.173, 3.762, -11.606], [2.711, 1.557, -11.376], [2.707, 5.976, -11.377], [4.499, -0.002, -11.325], [4.955, 5.168, -11.148], [4.957, 2.38, -11.149], [0.121, 3.774, -9.85], [4.996, 6.299, -9.751], [4.995, 1.248, -9.748], [2.585, 3.775, -9.719], [2.487, 1.24, -9.685], [2.486, 6.307, -9.688], [1.347, 3.774, -8.948], [1.25, 6.302, -8.902], [1.252, 1.245, -8.902], [3.767, 3.776, -8.914], [3.749, 6.296, -8.888], [3.748, 1.251, -8.885], [1.261, 5.032, -8.021], [1.258, 2.516, -8.024], [1.239, -0.003, -8.005], [3.794, 2.517, -8.013], [3.795, 5.033, -8.01], [3.77, 7.549, -7.997], [2.509, 0.0, -7.118], [2.522, 5.031, -7.126], [2.519, 2.518, -7.129], [5.042, 2.518, -7.126], [0.009, 5.027, -7.122], [5.03, 7.551, -7.113], [2.518, 3.774, -6.234], [2.519, 6.292, -6.232], [0.002, 6.289, -6.229], [0.003, 3.771, -6.231], [5.036, 1.259, -6.228], [2.518, 1.26, -6.23], [3.779, 3.778, -5.341], [3.778, 6.293, -5.341], [1.26, 6.293, -5.341], [1.26, 3.777, -5.342], [1.259, 1.262, -5.341], [3.777, 1.261, -5.339], [3.776, 2.519, -4.451], [3.776, 7.553, -4.451], [3.776, 5.036, -4.451], [1.26, 7.554, -4.452], [1.259, 2.518, -4.45], [1.259, 5.035, -4.45], [2.518, 0.0, -3.561], [2.518, 2.518, -3.561], [2.518, 5.036, -3.561], [0.0, 0.0, -3.561], [0.0, 2.518, -3.561], [0.0, 5.036, -3.561], [2.518, 1.259, -2.67], [2.518, 3.777, -2.67], [2.518, 6.294, -2.67], [0.0, 1.259, -2.67], [0.0, 3.777, -2.67], [5.036, 6.294, -2.67], [3.777, 6.294, -1.78], [3.777, 1.259, -1.78], [3.777, 3.777, -1.78], [1.259, 6.294, -1.78], [1.259, 1.259, -1.78], [1.259, 3.777, -1.78], [3.777, 7.553, -0.89], [3.777, 2.518, -0.89], [3.777, 5.036, -0.89], [1.259, 7.553, -0.89], [1.259, 2.518, -0.89], [1.259, 5.036, -0.89], [0.0, 5.036, 0.0], [0.0, 0.0, 0.0], [0.0, 2.518, 0.0], [2.518, 5.036, 0.0], [2.518, 0.0, 0.0], [2.518, 2.518, 0.0], [0.0, 6.294, 0.89], [0.0, 1.259, 0.89], [0.0, 3.777, 0.89], [2.518, 6.294, 0.89], [2.518, 1.259, 0.89], [2.518, 3.777, 0.89], [1.259, 3.777, 1.78], [1.259, 6.294, 1.78], [1.259, 1.259, 1.78], [3.777, 3.777, 1.78], [3.777, 6.294, 1.78], [3.777, 1.259, 1.78], [1.259, 5.036, 2.67], [1.259, 7.553, 2.67], [1.259, 2.518, 2.67], [3.777, 5.036, 2.67], [3.777, 7.553, 2.67], [3.777, 2.518, 2.67], [2.518, 2.518, 3.561], [2.518, 5.036, 3.561], [2.518, 0.0, 3.561], [5.036, 2.518, 3.561], [5.036, 5.036, 3.561], [5.036, 0.0, 3.561], [5.037, 3.777, 4.45], [2.518, 3.777, 4.452], [5.036, 1.259, 4.452], [5.037, 6.294, 4.45], [2.516, 6.294, 4.449], [2.518, 1.259, 4.451], [3.778, 3.781, 5.342], [1.259, 1.258, 5.343], [1.259, 3.783, 5.343], [1.259, 6.292, 5.34], [3.776, 6.294, 5.337], [3.775, 1.258, 5.341], [1.26, 7.549, 6.231], [1.26, 2.523, 6.227], [3.774, 7.551, 6.228], [3.777, 2.52, 6.228], [3.778, 5.04, 6.233], [1.26, 5.039, 6.236], [-0.003, -0.003, 7.117], [5.036, 2.52, 7.117], [2.519, 7.551, 7.123], [2.519, 2.52, 7.119], [2.52, 5.032, 7.128], [5.035, 5.031, 7.123], [5.025, 6.289, 8.012], [2.519, 3.775, 8.021], [5.041, 1.258, 8.002], [2.515, 6.29, 8.019], [2.53, 1.26, 8.007], [5.029, 3.778, 8.016], [1.238, 6.29, 8.897], [1.244, 3.779, 8.9], [1.268, 1.256, 8.884], [3.797, 1.253, 8.896], [3.775, 6.292, 8.914], [3.779, 3.774, 8.917], [1.293, 2.512, 9.77], [1.275, 5.036, 9.803], [1.284, 7.554, 9.774], [3.788, 2.501, 9.793], [3.786, 7.56, 9.797], [3.693, 5.034, 9.84], [2.552, 2.496, 10.575], [2.545, 7.562, 10.576], [2.455, 5.045, 10.61], [0.05, 2.507, 10.634], [0.04, 7.557, 10.646], [4.922, 5.033, 10.738], [0.092, 3.632, 12.038], [0.081, 6.42, 12.041], [0.53, 1.269, 12.212], [2.326, 7.224, 12.264], [2.335, 2.799, 12.271], [1.87, 5.01, 12.496], [3.813, 6.847, 13.857], [3.84, 3.129, 13.855], [0.216, 4.996, 14.185], [2.49, 1.222, 14.14], [-0.003, 1.196, 14.309], [2.673, 4.977, 14.472], [1.326, 1.205, 16.035], [1.322, 4.979, 16.157], [2.61, 3.076, 16.136], [2.612, 6.886, 16.131], [0.044, 6.853, 16.081], [0.042, 3.11, 16.076], [3.867, 3.089, 18.035], [3.867, 6.866, 18.035], [0.116, 4.976, 18.087], [0.123, 1.201, 18.003], [2.584, 1.203, 17.983], [2.576, 4.978, 18.067], [1.374, 4.973, 20.035], [1.378, 1.197, 19.913], [2.657, 6.877, 19.993], [2.656, 3.068, 19.993], [0.089, 3.103, 19.934], [0.09, 6.846, 19.935]]}}, {"contact_face": "(100)", "contact_strains_percent": [0.5, 0.5], "area_angstrom2": 57.1, "formula": "C189Co20N18Si46", "electron_barrier_eV": 3.12, "hole_barrier_eV": 2.17, "interface_energy_J_per_m2": 3.44, "rough_electron_barriers_at_the_semiconductors_upper_and_lower_faces_from_the_field_in_its_middle_eV": [3.32, 2.93], "k_mesh": [4, 4, 1], "largest_force_eV_per_angstrom": 0.333, "relaxation_settled": true, "thickest_mixed_layer_angstrom": 0.0, "contact_atoms": 66, "contact_atoms_over_3.6_angstrom_from_the_semiconductors": 52, "structure_from_the_learned_potential": {"lattice_angstrom": [[7.553, 0.0, 0.0], [0.0, 7.553, 0.0], [1.232, 2.484, 35.87]], "species": ["Si", "Si", "Si", "Si", "Si", "Si", "Si", "Si", "Co", "Co", "Co", "Co", "Si", "Si", "Si", "Si", "Si", "Si", "Si", "Si", "N", "N", "N", "N", "N", "N", "N", "N", "N", "C", "C", "C", "C", "C", "C", "C", "C", "C", "C", "C", "C", "C", "C", "C", "C", "C", "C", "C", "C", "C", "C", "C", "C", "C", "C", "C", "C", "C", "C", "C", "C", "C", "C", "C", "C", "C", "C", "C", "C", "C", "C", "C", "C", "C", "C", "C", "C", "C", "C", "C", "C", "C", "C", "C", "C", "C", "C", "C", "C", "C", "C", "C", "C", "C", "C", "C", "C", "C", "C", "C", "C", "C", "C", "C", "C", "C", "C", "C", "C", "C", "C", "C", "C", "C", "C", "C", "C", "C", "C", "C", "C", "C", "C", "C", "C", "C", "C", "C", "C", "C", "C", "C", "C", "C", "C", "C", "C", "C", "C", "C", "C", "C", "C", "C", "C", "C", "C", "C", "C", "C", "C", "C", "C", "C", "C", "C", "C", "C", "C", "C", "C", "C", "C", "C", "C", "C", "C", "C", "C", "C", "C", "C", "C", "C", "C", "C", "C", "C", "C", "C", "C", "C", "C", "C", "C", "C", "C", "C", "C", "C", "C", "C", "C", "C", "C", "C", "C", "C", "C", "C", "C", "C", "C", "C", "C", "C", "C", "C", "C", "C", "C", "C", "C", "C", "C", "C", "C", "C", "N", "N", "N", "N", "N", "N", "N", "N", "N", "Si", "Si", "Si", "Si", "Si", "Si", "Co", "Co", "Co", "Co", "Si", "Si", "Si", "Si", "Si", "Si", "Si", "Si", "Co", "Co", "Co", "Co", "Si", "Si", "Si", "Si", "Si", "Si", "Si", "Si", "Co", "Co", "Co", "Co", "Si", "Si", "Si", "Si", "Si", "Si", "Si", "Si", "Co", "Co", "Co", "Co"], "cartesian_positions_angstrom": [[2.524, 1.929, -14.431], [2.522, 5.678, -14.41], [0.765, 0.021, -14.319], [4.275, 0.024, -14.324], [6.305, 5.658, -14.084], [6.305, 1.94, -14.086], [0.698, 3.802, -14.098], [4.349, 3.803, -14.105], [0.942, 1.876, -12.788], [4.152, 5.723, -12.8], [4.108, 1.878, -12.79], [0.895, 5.723, -12.794], [7.506, 0.03, -12.034], [5.093, 0.03, -12.042], [2.524, 5.472, -11.242], [2.522, 2.214, -11.161], [5.162, 5.198, -11.002], [7.428, 5.194, -11.004], [5.162, 2.375, -11.006], [7.433, 2.374, -11.011], [2.525, 3.775, -9.901], [5.047, 1.242, -9.68], [5.012, 3.784, -9.79], [7.548, 1.239, -9.687], [2.521, 6.323, -9.722], [2.515, 1.232, -9.718], [0.034, 3.779, -9.793], [5.046, 6.324, -9.681], [7.55, 6.322, -9.683], [3.759, 3.778, -8.943], [1.288, 3.778, -8.947], [1.267, 1.243, -8.885], [1.271, 6.31, -8.89], [3.767, 1.242, -8.89], [3.773, 6.311, -8.891], [6.3, 1.244, -8.856], [6.302, 3.778, -8.903], [6.298, 6.322, -8.852], [1.268, 2.521, -8.023], [3.768, 2.518, -8.022], [3.766, 5.037, -8.021], [1.27, 5.034, -8.022], [6.293, 2.519, -8.001], [1.271, -0.002, -7.989], [3.768, 7.553, -7.99], [6.299, 0.008, -7.965], [6.297, 5.037, -8.004], [5.032, 2.526, -7.123], [2.517, 2.525, -7.128], [0.004, 5.028, -7.125], [7.557, 2.525, -7.124], [0.012, 7.554, -7.104], [5.033, 5.027, -7.125], [2.52, 7.56, -7.106], [5.031, -0.002, -7.105], [2.519, 5.028, -7.125], [0.006, 3.778, -6.229], [7.558, 1.261, -6.223], [2.516, 3.775, -6.227], [5.029, 3.778, -6.226], [2.522, 1.267, -6.222], [5.032, 6.291, -6.224], [5.037, 1.262, -6.223], [0.006, 6.291, -6.225], [2.517, 6.295, -6.228], [6.298, 1.264, -5.334], [6.294, 3.777, -5.339], [3.772, 3.779, -5.333], [1.263, 1.261, -5.333], [6.296, 6.285, -5.337], [1.26, 3.779, -5.335], [3.781, 1.262, -5.332], [3.777, 6.29, -5.338], [1.26, 6.292, -5.334], [6.294, 5.032, -4.446], [1.26, 7.552, -4.445], [6.294, 2.52, -4.448], [1.256, 2.52, -4.448], [3.775, 7.55, -4.449], [6.296, -0.002, -4.452], [3.774, 5.038, -4.447], [3.78, 2.52, -4.447], [1.261, 5.035, -4.446], [0.0, 0.0, -3.561], [0.0, 2.518, -3.561], [0.0, 5.036, -3.561], [2.518, 0.0, -3.561], [2.518, 2.518, -3.561], [2.518, 5.036, -3.561], [5.036, 0.0, -3.561], [5.036, 2.518, -3.561], [5.036, 5.036, -3.561], [0.0, 1.259, -2.67], [0.0, 3.777, -2.67], [0.0, 6.294, -2.67], [2.518, 1.259, -2.67], [2.518, 3.777, -2.67], [2.518, 6.294, -2.67], [5.036, 1.259, -2.67], [5.036, 3.777, -2.67], [5.036, 6.294, -2.67], [1.259, 6.294, -1.78], [1.259, 1.259, -1.78], [1.259, 3.777, -1.78], [3.777, 6.294, -1.78], [3.777, 1.259, -1.78], [3.777, 3.777, -1.78], [6.294, 6.294, -1.78], [6.294, 1.259, -1.78], [6.294, 3.777, -1.78], [1.259, 7.553, -0.89], [1.259, 2.518, -0.89], [1.259, 5.036, -0.89], [3.777, 7.553, -0.89], [3.777, 2.518, -0.89], [3.777, 5.036, -0.89], [6.294, 7.553, -0.89], [6.294, 2.518, -0.89], [6.294, 5.036, -0.89], [2.518, 5.036, 0.0], [2.518, 0.0, 0.0], [2.518, 2.518, 0.0], [5.036, 5.036, 0.0], [5.036, 0.0, 0.0], [5.036, 2.518, 0.0], [7.553, 5.036, 0.0], [7.553, 0.0, 0.0], [7.553, 2.518, 0.0], [2.518, 6.294, 0.89], [2.518, 1.259, 0.89], [2.518, 3.777, 0.89], [5.036, 6.294, 0.89], [5.036, 1.259, 0.89], [5.036, 3.777, 0.89], [7.553, 6.294, 0.89], [7.553, 1.259, 0.89], [7.553, 3.777, 0.89], [3.777, 3.777, 1.78], [3.777, 6.294, 1.78], [3.777, 1.259, 1.78], [6.294, 3.777, 1.78], [6.294, 6.294, 1.78], [6.294, 1.259, 1.78], [1.259, 3.777, 1.78], [1.259, 6.294, 1.78], [1.259, 1.259, 1.78], [3.777, 5.036, 2.67], [3.777, 7.553, 2.67], [3.777, 2.518, 2.67], [6.294, 5.036, 2.67], [6.294, 7.553, 2.67], [6.294, 2.518, 2.67], [1.259, 5.036, 2.67], [1.259, 7.553, 2.67], [1.259, 2.518, 2.67], [5.036, 2.518, 3.561], [5.036, 5.036, 3.561], [5.036, 0.0, 3.561], [7.553, 2.518, 3.561], [7.553, 5.036, 3.561], [7.553, 0.0, 3.561], [2.518, 2.518, 3.561], [2.518, 5.036, 3.561], [2.518, 0.0, 3.561], [2.52, 1.26, 4.45], [5.034, 1.257, 4.447], [5.037, 3.778, 4.447], [7.548, 3.776, 4.448], [2.522, 6.294, 4.451], [5.038, 6.295, 4.447], [7.545, 1.259, 4.453], [2.522, 3.776, 4.45], [7.548, 6.294, 4.451], [3.785, 6.296, 5.336], [1.256, 1.258, 5.329], [1.257, 3.776, 5.331], [3.786, 3.775, 5.339], [3.783, 1.26, 5.338], [1.256, 6.297, 5.334], [6.289, 3.775, 5.34], [6.284, 1.258, 5.341], [6.288, 6.294, 5.343], [1.253, 2.516, 6.216], [3.783, 5.038, 6.225], [1.255, 5.035, 6.217], [1.258, 0.004, 6.22], [3.781, 2.517, 6.23], [3.788, 7.552, 6.225], [6.287, 5.033, 6.23], [6.285, 0.001, 6.232], [6.292, 2.517, 6.229], [2.521, 5.036, 7.098], [2.526, 7.556, 7.098], [7.546, 2.519, 7.11], [7.541, 5.038, 7.112], [2.516, 2.515, 7.102], [7.542, -0.0, 7.112], [5.041, 2.515, 7.133], [5.039, 0.002, 7.14], [5.038, 5.035, 7.137], [2.516, 6.297, 7.965], [7.549, 3.78, 7.989], [7.548, 1.261, 7.989], [2.521, 1.266, 7.99], [7.536, 6.297, 8.003], [2.521, 3.769, 7.985], [5.044, 6.296, 8.035], [5.041, 1.259, 8.034], [5.043, 3.775, 8.025], [1.26, 6.296, 8.837], [1.258, 1.256, 8.853], [1.259, 3.781, 8.854], [3.766, 6.295, 8.883], [3.771, 3.806, 8.91], [3.768, 1.227, 8.918], [6.312, 1.269, 8.937], [6.311, 3.769, 8.934], [6.292, 6.294, 9.0], [1.273, 5.044, 9.636], [1.266, 7.546, 9.635], [1.242, 2.517, 9.664], [3.753, 5.043, 9.67], [3.755, 7.54, 9.675], [6.311, 2.52, 9.727], [6.337, 4.996, 9.843], [6.332, 0.044, 9.859], [3.762, 2.517, 9.865], [0.222, 7.454, 11.061], [0.219, 5.136, 11.052], [5.226, 2.517, 11.072], [2.165, 2.514, 11.114], [3.504, 5.119, 11.383], [3.513, 7.453, 11.387], [5.53, 0.623, 12.196], [5.507, 4.39, 12.242], [1.815, 0.777, 12.506], [1.8, 4.244, 12.506], [5.626, 2.505, 13.591], [5.602, 6.288, 13.635], [7.416, 0.587, 13.646], [7.408, 4.445, 13.655], [1.827, 6.289, 13.706], [3.762, 0.64, 13.761], [3.747, 4.384, 13.769], [1.899, 2.509, 13.873], [3.828, 2.507, 15.059], [3.749, 6.29, 15.034], [7.467, 2.513, 14.953], [7.465, 6.296, 15.006], [5.675, 2.51, 16.389], [5.631, 6.289, 16.359], [1.834, 2.513, 16.351], [1.824, 6.292, 16.317], [3.762, 4.414, 16.37], [3.762, 0.608, 16.375], [7.504, 4.403, 16.305], [7.505, 0.626, 16.307], [1.808, 0.625, 17.652], [1.81, 4.401, 17.648], [5.678, 0.612, 17.698], [5.676, 4.407, 17.693], [3.735, 0.598, 18.91], [3.735, 4.424, 18.907], [7.532, 0.615, 19.078], [7.532, 4.407, 19.072], [1.792, 2.513, 18.964], [1.813, 6.288, 19.01], [5.716, 2.51, 18.974], [5.694, 6.285, 19.039], [7.537, 6.282, 20.457], [7.532, 2.514, 20.451], [3.744, 6.291, 20.21], [3.749, 2.509, 20.139]]}, "structure_relaxed_in_r2scan": {"lattice_angstrom": [[7.553, 0.0, 0.0], [0.0, 7.553, 0.0], [1.219, 2.515, 36.07]], "species": ["Si", "Si", "Si", "Si", "Si", "Si", "Si", "Si", "Co", "Co", "Co", "Co", "Si", "Si", "Si", "Si", "Si", "Si", "Si", "Si", "N", "N", "N", "N", "N", "N", "N", "N", "N", "C", "C", "C", "C", "C", "C", "C", "C", "C", "C", "C", "C", "C", "C", "C", "C", "C", "C", "C", "C", "C", "C", "C", "C", "C", "C", "C", "C", "C", "C", "C", "C", "C", "C", "C", "C", "C", "C", "C", "C", "C", "C", "C", "C", "C", "C", "C", "C", "C", "C", "C", "C", "C", "C", "C", "C", "C", "C", "C", "C", "C", "C", "C", "C", "C", "C", "C", "C", "C", "C", "C", "C", "C", "C", "C", "C", "C", "C", "C", "C", "C", "C", "C", "C", "C", "C", "C", "C", "C", "C", "C", "C", "C", "C", "C", "C", "C", "C", "C", "C", "C", "C", "C", "C", "C", "C", "C", "C", "C", "C", "C", "C", "C", "C", "C", "C", "C", "C", "C", "C", "C", "C", "C", "C", "C", "C", "C", "C", "C", "C", "C", "C", "C", "C", "C", "C", "C", "C", "C", "C", "C", "C", "C", "C", "C", "C", "C", "C", "C", "C", "C", "C", "C", "C", "C", "C", "C", "C", "C", "C", "C", "C", "C", "C", "C", "C", "C", "C", "C", "C", "C", "C", "C", "C", "C", "C", "C", "C", "C", "C", "C", "C", "C", "C", "C", "C", "C", "C", "C", "N", "N", "N", "N", "N", "N", "N", "N", "N", "Si", "Si", "Si", "Si", "Si", "Si", "Co", "Co", "Co", "Co", "Si", "Si", "Si", "Si", "Si", "Si", "Si", "Si", "Co", "Co", "Co", "Co", "Si", "Si", "Si", "Si", "Si", "Si", "Si", "Si", "Co", "Co", "Co", "Co", "Si", "Si", "Si", "Si", "Si", "Si", "Si", "Si", "Co", "Co", "Co", "Co"], "cartesian_positions_angstrom": [[2.518, 1.917, -14.483], [2.518, 5.639, -14.484], [0.742, 0.002, -14.407], [4.295, 0.002, -14.403], [6.297, 5.662, -14.143], [6.297, 1.894, -14.142], [0.706, 3.777, -14.2], [4.321, 3.777, -14.193], [0.951, 1.84, -12.819], [4.084, 5.714, -12.824], [4.086, 1.841, -12.824], [0.952, 5.715, -12.819], [7.516, 0.0, -12.119], [5.066, -0.0, -12.115], [2.519, 5.366, -11.204], [2.52, 2.185, -11.205], [5.142, 5.218, -11.041], [7.443, 5.217, -11.041], [5.143, 2.335, -11.04], [7.443, 2.336, -11.039], [2.519, 3.78, -9.903], [5.042, 1.25, -9.679], [5.027, 3.777, -9.82], [7.543, 1.25, -9.678], [2.517, 6.3, -9.722], [2.518, 1.249, -9.723], [0.008, 3.777, -9.819], [5.041, 6.302, -9.678], [7.544, 6.301, -9.679], [3.765, 3.771, -8.96], [1.272, 3.772, -8.962], [1.266, 1.244, -8.894], [1.265, 6.312, -8.893], [3.768, 1.243, -8.892], [3.768, 6.312, -8.891], [6.292, 1.242, -8.858], [6.293, 3.775, -8.914], [6.293, 6.313, -8.858], [1.269, 2.522, -8.028], [3.767, 2.521, -8.026], [3.766, 5.028, -8.034], [1.268, 5.028, -8.035], [6.296, 2.522, -8.003], [1.266, 0.001, -7.996], [3.767, 7.554, -7.995], [6.292, 0.0, -7.975], [6.296, 5.031, -8.008], [5.03, 2.53, -7.124], [2.518, 2.526, -7.127], [0.009, 5.021, -7.128], [7.561, 2.529, -7.123], [0.004, 7.556, -7.11], [5.028, 5.02, -7.131], [2.516, 7.555, -7.107], [5.028, 0.002, -7.108], [2.517, 5.023, -7.133], [0.006, 3.777, -6.227], [7.557, 1.262, -6.226], [2.518, 3.777, -6.231], [5.031, 3.778, -6.228], [2.518, 1.264, -6.225], [5.032, 6.288, -6.236], [5.031, 1.264, -6.227], [0.003, 6.29, -6.235], [2.518, 6.287, -6.235], [6.294, 1.263, -5.338], [6.295, 3.78, -5.34], [3.775, 3.78, -5.337], [1.259, 1.262, -5.336], [6.294, 6.29, -5.346], [1.261, 3.78, -5.337], [3.776, 1.262, -5.335], [3.776, 6.289, -5.346], [1.26, 6.289, -5.346], [6.294, 5.038, -4.45], [1.259, 7.549, -4.452], [6.295, 2.521, -4.45], [1.26, 2.52, -4.449], [3.776, 7.549, -4.451], [6.294, -0.004, -4.452], [3.776, 5.039, -4.449], [3.775, 2.52, -4.449], [1.26, 5.039, -4.448], [0.0, 0.0, -3.561], [0.0, 2.518, -3.561], [0.0, 5.036, -3.561], [2.518, 0.0, -3.561], [2.518, 2.518, -3.561], [2.518, 5.036, -3.561], [5.036, 0.0, -3.561], [5.036, 2.518, -3.561], [5.036, 5.036, -3.561], [0.0, 1.259, -2.67], [0.0, 3.777, -2.67], [0.0, 6.294, -2.67], [2.518, 1.259, -2.67], [2.518, 3.777, -2.67], [2.518, 6.294, -2.67], [5.036, 1.259, -2.67], [5.036, 3.777, -2.67], [5.036, 6.294, -2.67], [1.259, 6.294, -1.78], [1.259, 1.259, -1.78], [1.259, 3.777, -1.78], [3.777, 6.294, -1.78], [3.777, 1.259, -1.78], [3.777, 3.777, -1.78], [6.294, 6.294, -1.78], [6.294, 1.259, -1.78], [6.294, 3.777, -1.78], [1.259, 7.553, -0.89], [1.259, 2.518, -0.89], [1.259, 5.036, -0.89], [3.777, 7.553, -0.89], [3.777, 2.518, -0.89], [3.777, 5.036, -0.89], [6.294, 7.553, -0.89], [6.294, 2.518, -0.89], [6.294, 5.036, -0.89], [2.518, 5.036, 0.0], [2.518, 0.0, 0.0], [2.518, 2.518, 0.0], [5.036, 5.036, 0.0], [5.036, 0.0, 0.0], [5.036, 2.518, 0.0], [7.553, 5.036, 0.0], [7.553, 0.0, 0.0], [7.553, 2.518, 0.0], [2.518, 6.294, 0.89], [2.518, 1.259, 0.89], [2.518, 3.777, 0.89], [5.036, 6.294, 0.89], [5.036, 1.259, 0.89], [5.036, 3.777, 0.89], [7.553, 6.294, 0.89], [7.553, 1.259, 0.89], [7.553, 3.777, 0.89], [3.777, 3.777, 1.78], [3.777, 6.294, 1.78], [3.777, 1.259, 1.78], [6.294, 3.777, 1.78], [6.294, 6.294, 1.78], [6.294, 1.259, 1.78], [1.259, 3.777, 1.78], [1.259, 6.294, 1.78], [1.259, 1.259, 1.78], [3.777, 5.036, 2.67], [3.777, 7.553, 2.67], [3.777, 2.518, 2.67], [6.294, 5.036, 2.67], [6.294, 7.553, 2.67], [6.294, 2.518, 2.67], [1.259, 5.036, 2.67], [1.259, 7.553, 2.67], [1.259, 2.518, 2.67], [5.036, 2.518, 3.561], [5.036, 5.036, 3.561], [5.036, 0.0, 3.561], [7.553, 2.518, 3.561], [7.553, 5.036, 3.561], [7.553, 0.0, 3.561], [2.518, 2.518, 3.561], [2.518, 5.036, 3.561], [2.518, 0.0, 3.561], [2.519, 1.258, 4.452], [5.036, 1.259, 4.45], [5.037, 3.776, 4.45], [7.552, 3.776, 4.451], [2.518, 6.294, 4.45], [5.036, 6.294, 4.448], [7.552, 1.259, 4.451], [2.519, 3.777, 4.451], [7.552, 6.294, 4.451], [3.781, 6.294, 5.339], [1.259, 1.258, 5.339], [1.259, 3.776, 5.34], [3.783, 3.776, 5.341], [3.782, 1.26, 5.343], [1.259, 6.295, 5.339], [6.291, 3.776, 5.342], [6.29, 1.258, 5.342], [6.29, 6.294, 5.342], [1.259, 2.517, 6.226], [3.782, 5.036, 6.23], [1.259, 5.035, 6.226], [1.259, 0.001, 6.228], [3.782, 2.518, 6.236], [3.782, 7.552, 6.23], [6.289, 5.034, 6.232], [6.29, 0.0, 6.232], [6.292, 2.517, 6.231], [2.527, 5.034, 7.112], [2.527, 7.555, 7.112], [7.548, 2.516, 7.114], [7.543, 5.035, 7.115], [2.524, 2.517, 7.117], [7.543, 0.002, 7.116], [5.039, 2.517, 7.139], [5.037, 0.0, 7.139], [5.037, 5.036, 7.139], [2.523, 6.294, 7.982], [7.548, 3.774, 7.994], [7.548, 1.261, 7.997], [2.524, 1.263, 8.004], [7.542, 6.294, 7.998], [2.524, 3.772, 8.002], [5.043, 6.295, 8.037], [5.037, 1.258, 8.038], [5.037, 3.777, 8.037], [1.269, 6.294, 8.847], [1.257, 1.257, 8.864], [1.257, 3.779, 8.862], [3.774, 6.295, 8.908], [3.769, 3.808, 8.93], [3.77, 1.229, 8.932], [6.307, 1.264, 8.932], [6.308, 3.772, 8.93], [6.296, 6.294, 8.966], [1.268, 5.045, 9.655], [1.269, 7.543, 9.655], [1.242, 2.518, 9.667], [3.768, 5.048, 9.704], [3.769, 7.541, 9.705], [6.301, 2.518, 9.728], [6.329, 5.009, 9.808], [6.328, 0.026, 9.809], [3.753, 2.519, 9.878], [0.151, 7.47, 11.029], [0.15, 5.118, 11.029], [5.218, 2.518, 11.093], [2.178, 2.518, 11.102], [3.499, 5.084, 11.43], [3.494, 7.504, 11.43], [5.489, 0.652, 12.36], [5.49, 4.381, 12.363], [1.745, 0.81, 12.527], [1.747, 4.226, 12.527], [5.562, 2.515, 13.678], [5.591, 6.292, 13.734], [7.388, 0.54, 13.757], [7.39, 4.491, 13.758], [1.783, 6.294, 13.782], [3.713, 0.63, 13.848], [3.713, 4.403, 13.849], [1.925, 2.519, 13.932], [3.792, 2.517, 15.122], [3.7, 6.294, 15.095], [7.474, 2.515, 14.958], [7.455, 6.293, 15.122], [5.652, 2.516, 16.45], [5.584, 6.293, 16.446], [1.825, 2.516, 16.445], [1.806, 6.293, 16.434], [3.736, 4.419, 16.457], [3.736, 0.615, 16.457], [7.506, 4.392, 16.392], [7.507, 0.64, 16.392], [1.797, 0.632, 17.775], [1.797, 4.402, 17.775], [5.668, 0.627, 17.785], [5.668, 4.406, 17.784], [3.728, 0.607, 19.018], [3.728, 4.425, 19.018], [7.51, 0.613, 19.188], [7.51, 4.419, 19.188], [1.782, 2.517, 19.091], [1.786, 6.293, 19.14], [5.698, 2.516, 19.094], [5.68, 6.293, 19.158], [7.513, 6.293, 20.63], [7.516, 2.516, 20.561], [3.73, 6.292, 20.334], [3.74, 2.516, 20.301]]}}], "notes_on_the_results": {"notes": ["the search could add or remove atoms at the chemical potentials given, as if from a reservoir, and the interface energy includes what that gained; had the two crystals been their only source, with pure elements left over, the same cells would give 3.33 J/m², or less if those elements reacted in turn"]}, "run_times": ["structure search with the learned potential PET-MAD, 4 runs (116 to 273 atoms): 1,105 to 2,248 s each on 16 vCPUs (AMD EPYC).", "r²SCAN relaxation in our DFT code, 3 runs (116 to 273 atoms): 258 to 673 s each on 16 vCPUs (AMD EPYC).", "r²SCAN single point in our DFT code, 3 runs (116 to 273 atoms): 283 to 1,852 s each on 16 vCPUs (AMD EPYC)."]}